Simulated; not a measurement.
{"formula": "SrCoNi", "space_group": "Imma", "property": "plasma frequency and Fermi velocity", "method": {"name": "r²SCAN", "program": "The DFT code and BoltzTraP2 26.3.1", "known_error": "In our tests on 28 metals, its plasma frequencies missed the measured ones by 13% in the median and were mostly too high, most of all in the magnets Fe and FeSn, at 1.7 and 2.6 times the measured."}, "notes": ["BoltzTraP2 interpolated the bands from 298 irreducible k-points. The sums over the Fermi surface are at 300 K, without spin–orbit coupling. The plasma frequency is Drude's, unscreened. All electrons are taken to have one mean free path λ, which isn't calculated. Correlations that make electrons heavier are left out.", "These are the figures of the magnetic order that is given, and can change much with that order.", "The remaining notes are on the crystal's structure and ground state.", "r²SCAN puts the magnetic metals Cr, Fe and Co too low in energy beside many of their compounds, so one that has been made can seem unstable, most of all where that element is among its competing phases.", "r²SCAN can give a metal moments that are too large, or that the real one lacks, and can choose the wrong order."], "values": {"plasma_frequency_eV": 3.25, "rms_fermi_velocity_1e5_m_per_s": 3.58, "resistivity_times_mean_free_path_1e-16_ohm_m2": 18.9, "lowest_plasma_frequency_eV": 3.09, "highest_plasma_frequency_eV": 3.52, "resistivity_times_mean_free_path_along_best_axis_1e-16_ohm_m2": 14.8, "resistivity_times_mean_free_path_along_worst_axis_1e-16_ohm_m2": 22.1, "spin_polarisation_of_current_percent": 20}, "structure": {"cell": {"a": 5.008, "b": 5.472, "c": 7.602}, "sites": [["Sr", "4e", 0, 0.25, 0.6218], ["Ni", "4a", 0, 0, 0], ["Co", "4c", 0.25, 0.25, 0.25]], "relaxed_in": "r²SCAN", "starting_structure": "a guess, made by putting other elements into a known structure and scaling its cell"}, "ground_state": {"method": "r²SCAN", "program": "dft", "energy_above_hull_meV_per_atom": 296, "magnetic_order": "ferromagnetic"}, "notes_on_the_results": {"notes": ["The plasma frequency is 3.52 eV along a, 3.12 along c and 3.09 along b, with a root mean square of 3.25.", "The resistivity times λ is 14.8 × 10⁻¹⁶ Ω m² along a, 21.8 along c and 22.1 along b, with a harmonic mean of 18.9.", "The mean plasma frequency is 2.52 eV for the majority spin and 2.05 eV for the minority spin, which add in squares. In these sums the two spins have 0.15 and 0.39 states per eV and atom, with root-mean-square velocities of 5.22 and 2.68 × 10⁵ m/s. With one relaxation time, the current's spin polarisation is 20%, in favour of the majority spin."]}, "run_times": {"this_property": ["r²SCAN single point with band energies, 3 runs (6 atoms, 10×10×10 k-mesh, spin-polarised): from 18 s (bands at 125 k-points) to 24 s (bands at 320 k-points) on 16 vCPUs (AMD EPYC), summing to 64 s.", "BoltzTraP2, band interpolation and Boltzmann transport, 2 runs (6 atoms, 10 bands): 9 s (125 irreducible k-points) and 9 s (298 irreducible k-points) on 4 vCPUs (AMD EPYC).", "Together these used 18 vCPU-minutes."]}}